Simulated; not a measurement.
{"formula": "Ag2SO4", "space_group": "Fddd", "property": "Seebeck coefficient against doping and temperature", "of": {"carriers": "electrons"}, "method": {"name": "Boltzmann equation at a constant relaxation time, on HSE06's bands with spin–orbit coupling, as our own script fitted them to its levels and r²SCAN's", "program": "The DFT code and BoltzTraP2 26.3.1"}, "notes": ["BoltzTraP2 interpolated the bands from 222 k-points that symmetry leaves distinct, and misses further points near the edges by about 1 meV.", "Each mass is that of one parabolic band with as many electrons and the same conductivity or Seebeck coefficient.", "The values without an axis are for grains of all orientations side by side.", "While one sign of carrier conducts, the coefficient depends on how the relaxation time changes with energy, and not on its length. The second set of values has scattering in proportion to the density of states, which in doped crystals missed measurements by more, nearly always falling short, and sometimes had the wrong sign.", "The highest power factor is sought among the dopings of 10¹⁷ to 10²¹ per cm³ that give the coefficient the carriers' own sign, and leave the Fermi level within 0.5 eV of the gap.", "Doping only moves the Fermi level in the static crystal's bands, which is crude at 10²¹ per cm³. Phonon drag and polarons are left out, and whether the crystal can be so doped or so heated isn't calculated.", "The remaining notes are on the crystal's structure and ground state.", "r²SCAN puts Cu's and Ag's filled d levels too high, so such a compound's gap is typically 0.8 to 1.5 eV too narrow, and can close."], "caution": "Some of these results are doubtful; see the notes after them.", "values": {"net_doping_per_cm3": [1e+18, 1e+19, 1e+20, 1e+21], "seebeck_coefficient_microvolt_per_K": {"300 K": [-399, -209, -66, null], "600 K": [-489, -294, -121, null], "900 K": [-543, -346, -163, null]}, "seebeck_coefficient_with_scattering_by_density_of_states_microvolt_per_K": {"300 K": [-350, -166, -43, null], "600 K": [-441, -247, -86, null], "900 K": [-493, -297, -121, null]}, "seebeck_coefficient_by_axis_microvolt_per_K": {"a": {"300 K": [-399, -209, -66, null], "600 K": [-489, -294, -121, null], "900 K": [-543, -346, -162, null]}, "b": {"300 K": [-399, -209, -67, null], "600 K": [-490, -294, -122, null], "900 K": [-543, -347, -163, null]}, "c": {"300 K": [-399, -208, -66, null], "600 K": [-489, -293, -121, null], "900 K": [-542, -346, -162, null]}}, "conductivity_over_relaxation_time_1e18_per_ohm_m_s": {"300 K": [0.058, 0.58, 5.6, null], "600 K": [0.057, 0.57, 5.5, null], "900 K": [0.056, 0.55, 5.4, null]}, "conductivity_over_relaxation_time_by_axis_1e18_per_ohm_m_s": {"a": {"300 K": [0.05, 0.5, 4.8, null], "600 K": [0.049, 0.48, 4.7, null], "900 K": [0.047, 0.47, 4.6, null]}, "b": {"300 K": [0.057, 0.57, 5.5, null], "600 K": [0.056, 0.56, 5.4, null], "900 K": [0.055, 0.55, 5.4, null]}, "c": {"300 K": [0.068, 0.68, 6.4, null], "600 K": [0.066, 0.66, 6.4, null], "900 K": [0.064, 0.64, 6.2, null]}}, "fermi_level_above_the_conduction_band_bottom_eV": {"300 K": [-0.05, 0.02, 0.16, null], "600 K": [-0.16, -0.04, 0.14, null], "900 K": [-0.29, -0.11, 0.12, null]}, "conductivity_mass_in_electron_masses": {"300 K": [0.48, 0.49, 0.51, null], "600 K": [0.5, 0.5, 0.51, null], "900 K": [0.51, 0.51, 0.52, null]}, "seebeck_mass_in_electron_masses": {"300 K": [0.48, 0.48, 0.49, null], "600 K": [0.48, 0.48, 0.49, null], "900 K": [0.49, 0.49, 0.49, null]}, "highest_power_factor_over_relaxation_time_1e10_W_per_m_K2_s": {"300 K": 2.9, "600 K": 8.1, "900 K": 15}, "doping_at_that_power_factor_per_cm3": {"300 K": 3e+19, "600 K": 9e+19, "900 K": 2e+20}, "seebeck_coefficient_at_that_power_factor_microvolt_per_K": {"300 K": -131, "600 K": -131, "900 K": -134}, "gap_of_these_bands_eV": 2.98}, "structure": {"origin_choice": 2, "cell": {"a": 5.573, "b": 10.963, "c": 12.541}, "sites": [["Ag", "16f", 0.125, 0.4263, 0.125], ["S", "8a", 0.125, 0.125, 0.125], ["O", "32h", 0.0267, 0.2955, 0.4436]], "relaxed_in": "r²SCAN", "starting_structure": "a measured one from the Crystallography Open Database"}, "ground_state": {"method": "r²SCAN", "program": "dft", "energy_above_hull_meV_per_atom": 0, "magnetic_order": "none"}, "notes_on_the_results": {"notes": ["The bands are r²SCAN's, corrected by a fit to HSE06's own levels at 38 k-points. Near the edges the fit misses a point that is left out of it by about 2 meV, on average.", "The bands have a gap of 2.98 eV, against a gap of 1.67 eV in r²SCAN with spin–orbit coupling.", "Within 0.3 eV of their bottom, the conduction bands have minima at Γ (one valley).", "A null Seebeck coefficient at one doping is where the Fermi level would lie over 0.5 eV beyond the gap, which wasn't calculated.", "The remaining notes are on the crystal's structure and ground state.", "Its cell's b ends 7% longer than in the measured structure from which it began, which is beyond the usual error."], "on_the_method": {"known_error": "In our only tests with gaps over 1 eV in r²SCAN, on three oxides and TiCoSb, whose gaps reach 2.2 eV, it fell short of all 14 measured coefficients, typically by a third."}}, "run_times": {"this_property": ["r²SCAN+SOC single point with band energies, 6 runs (14 atoms, 4×4×4 k-mesh): from 11 s (bands at 8 k-points) to 28 s (bands at 74 k-points) on 16 vCPUs (AMD EPYC), summing to 1.9 min.", "Gaussian-process model of a hybrid's correction to the bands, 3 runs: 1 to 2 s each on 4 vCPUs (Intel Xeon), summing to 4 s.", "HSE06+SOC single point with band energies, 2 runs (14 atoms, 3×3×3 k-mesh, light settings): 2.0 min (bands at 12 k-points) and 3.0 min (bands at 18 k-points) on 16 vCPUs (AMD EPYC).", "BoltzTraP2, band interpolation and Boltzmann transport (14 atoms, 9 bands, 222 irreducible k-points): 5 s on 4 vCPUs (Intel Xeon).", "BoltzTraP2, band interpolation and search for valleys (14 atoms, 9 bands, 222 irreducible k-points): 2 s on 4 vCPUs (Intel Xeon).", "Together these used 1.8 vCPU-hours."]}}